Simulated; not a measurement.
{"formula": "CaCe(CO3)2F", "space_group": "C2/c", "property": "relaxed structure and formation energy", "method": {"name": "r²SCAN+U (U = 1 eV on Ce)", "program": "dft", "known_error": "On oxides and halides of Ce and uranium in our tests, it missed measured formation enthalpies by 0.04 eV per atom on average."}, "notes": ["A learned potential took the relaxation's first steps, and DFT finished it. No distortion of lower symmetry was looked for, except any that an order of spins or orbitals brings, so the crystal may be unstable against one.", "The hull is built from a list of measured and predicted phases of these elements, in the same method. Most of those were relaxed by a learned potential and then loosely by DFT, which in a few left the potential's cell as it was.", "The energies of the metals with a U, and of O₂, F₂ and Cl₂, each have a shift that is fitted to measured formation enthalpies.", "In our tests on fluorides of Cr and Co, the method favoured the metal's higher valence by about 0.2 eV per metal atom, which bears on the energy above the hull.", "A label such as Ca1 counts that element's sites, in the structure's order.", "Our list of phases has no other structure of this formula, so none was compared.", "The electrons with a U may settle in several states, and this is the lowest that a search found in this cell. The moment on Ce is the spin alone, without the orbital moment, which opposes the spin and is usually larger.", "In our tests on UO₂, CeO₂ and CeF₃, the gap in r²SCAN+U was about 1 to 3 eV too narrow (against the measured gaps in Chen and Kaltsoyannis, J. Phys. Chem. C 126, 11426, 2022; Lukens et al., Chemical Science, 2023; and Itoh et al., Journal of Luminescence, 2009).", "r²SCAN+U can choose the wrong magnetic order, or give one to a crystal that really has none."], "caution": "Some of these results are doubtful; see the notes after them.", "values": {"formation_energy_eV_per_atom": -2.784, "energy_above_hull_meV_per_atom": 0, "band_gap_eV": 1.96, "gap_is_direct": true, "least_direct_gap_eV": 1.96, "density_g_per_cm3": 3.98, "volume_Å3_per_atom": 12.12, "magnetic_order": "ferromagnetic", "kind_of_order_is_decided_in_this_method": false, "net_moment_μB_per_formula_unit": 1.0, "dimensions_of_bonding": 3, "is_polar": false, "nearest_neighbours_Å": {"C–O": 1.28, "Ca–O": 2.36, "Ce–F": 2.39}, "neighbours": {"Ca1 and Ca2": "8 O (6 at 2.36 to 2.44 and 2 at 2.80 to 2.90 Å)", "Ce1 and Ce2": "3 F at 2.39 to 2.43 Å and 6 O at 2.49 to 2.61 Å [more O from 3.09 Å]", "C1, C2 and C3": "3 O at 1.28 to 1.29 Å", "O1, O3 and O8": "1 C at 1.28 to 1.29 Å, 1 Ca at 2.36 to 2.37 Å and 1 Ce at 2.49 to 2.52 Å", "O2, O6 and O7": "1 C at 1.28 to 1.29 Å and 2 Ce at 2.55 to 2.61 Å", "O4, O5 and O9": "1 C at 1.28 to 1.29 Å and 3 Ca (2 at 2.37 to 2.44 and 1 at 2.80 to 2.90 Å)", "F1": "3 Ce (2 at 2.42 and 1 at 2.43 Å)", "F2": "3 Ce (1 at 2.39, 1 at 2.40 and 1 at 2.41 Å)"}, "shortest_distances_of_other_pairs_Å": {"Ca–C": 2.99, "Ca–Ca": 3.87}, "lowest_mixture_of_other_formulas": [{"formula": "Ce(CO3)F", "space_group": "P-62c", "share_of_atoms": 0.545, "formation_energy_eV_per_atom": -3.0, "structure_is_from": "the Materials Project"}, {"formula": "CaCO3", "space_group": "R-3c", "share_of_atoms": 0.455, "formation_energy_eV_per_atom": -2.522, "structure_is_from": "the Materials Project"}], "energy_above_that_mixture_meV_per_atom": -2}, "measured": ["Measured at an unlisted temperature: a = 12.329 Å, b = 7.110 Å, c = 18.741 Å and β = 102.68° (Wang et al., The Canadian Mineralogist 32, 865, 1994; COD 9004338). The relaxed volume is 0.2% smaller. In the measured cell, the relaxed fractional coordinates put every atom within 0.11 Å of its measured place.", "Measured: density 3.9 g/cm³ (synchysite-(Ce), measured specific gravity, natural mineral).", "Measured: density 3.99 g/cm³ (synchysite-(Ce), calculated from X-ray cell).", "Measured: volume 12.14 Å³/atom (diffraction)."], "structure": {"cell": {"a": 12.341, "b": 7.113, "c": 18.692, "beta": 102.83}, "sites": [["Ca", "4c", 0.25, 0.25, 0], ["Ca", "8f", 0.0929, 0.2523, 0.4996], ["Ce", "4e", 0, 0.2438, 0.25], ["Ce", "8f", 0.1699, 0.2436, 0.7494], ["C", "8f", 0.0272, 0.1055, 0.886], ["C", "8f", 0.1003, 0.4027, 0.1134], ["C", "8f", 0.2068, 0.4601, 0.3815], ["O", "8f", 0.0101, 0.3219, 0.1204], ["O", "8f", 0.0565, 0.0546, 0.8271], ["O", "8f", 0.0621, 0.2023, 0.6188], ["O", "8f", 0.0846, 0.0623, 0.9502], ["O", "8f", 0.1154, 0.4285, 0.0479], ["O", "8f", 0.1722, 0.455, 0.1705], ["O", "8f", 0.1873, 0.3634, 0.322], ["O", "8f", 0.2005, 0.36, 0.878], ["O", "8f", 0.2328, 0.382, 0.4447], ["F", "4e", 0, 0.586, 0.25], ["F", "8f", 0.1574, 0.0856, 0.2222]], "relaxed_in": "r²SCAN+U (U = 1 eV on Ce)", "before_relaxation": {"source": "a measured one from the Crystallography Open Database", "space_group": "C2/c", "cell": {"a": 12.329, "b": 7.11, "c": 18.741, "beta": 102.68}, "sites": [["Ca", "4c", 0.25, 0.25, 0], ["Ca", "8f", 0.0872, 0.2499, 0.4998], ["Ce", "4e", 0, 0.2471, 0.25], ["Ce", "8f", 0.1688, 0.2469, 0.7499], ["C", "8f", 0.027, 0.099, 0.884], ["C", "8f", 0.103, 0.4, 0.114], ["C", "8f", 0.211, 0.457, 0.381], ["O", "8f", 0.011, 0.314, 0.1198], ["O", "8f", 0.052, 0.055, 0.8258], ["O", "8f", 0.065, 0.197, 0.6206], ["O", "8f", 0.078, 0.071, 0.951], ["O", "8f", 0.107, 0.424, 0.047], ["O", "8f", 0.17, 0.448, 0.1723], ["O", "8f", 0.189, 0.365, 0.3214], ["O", "8f", 0.205, 0.366, 0.8783], ["O", "8f", 0.231, 0.389, 0.4466], ["F", "4e", 0, 0.587, 0.25], ["F", "8f", 0.1598, 0.087, 0.2267]]}}, "notes_on_the_results": {"notes": ["The lowest orders that were compared lie within 1 meV per magnetic atom of each other, so in this method the crystal would order only below about 10 K, if at all, unless other pairs of spins couple more strongly.", "Through its 8 O, each Ca shares edges with 6 Ca and 2 C, and corners with 2 Ce and 4 C. Through its 6 O and 3 F, each Ce shares edges with 4 Ce, and corners with 2 Ca, 2 Ce and 6 C. Through its 3 O, each C shares an edge with 1 Ca, and corners with 2 Ca and 3 Ce.", "The formation energy is relative to fcc Ca, Ce's fitted energy, graphite, O₂'s fitted energy and F₂'s fitted energy.", "The relaxed crystal is itself among the listed phases, and the Materials Project or the COD lists a sample in its space group.", "The magnetic order is undecided, since the lowest states are too close to rank with confidence.", "Occupations of the f shells' natural orbitals, out of 1 for each spin, with U = 1 eV on Ce: Ce1, majority 1.00, 0.02 × 2, 0.01 × 4 and minority 0.02 × 2, 0.01 × 5; Ce2, majority 1.00, 0.02 × 2, 0.01 × 4 and minority 0.02 × 2, 0.01 × 5.", "The band gap is direct, at Γ. Both edges of the gap belong to the majority spin."]}, "run_times": {"relaxation_and_ground_state": ["The learned potential PET-MAD, first guess at the structure, which DFT may not use (66 atoms): 21 s on 4 vCPUs (Intel Xeon).", "r²SCAN+U single point, 31 runs: from 30 s (66 atoms, 9 k-points, spin-polarised, light settings) to 20 min (66 atoms, 54 k-points, spin-polarised) on 16 vCPUs (AMD EPYC), summing to 1.7 h.", "r²SCAN+U search for the lowest filling of the orbitals, 2 runs (66 atoms, 4 k-points, spin-polarised, light settings): 70 s to 5.9 min each on 16 vCPUs (AMD EPYC).", "r²SCAN+U relaxation (66 atoms, 15 k-points, spin-polarised, 8 steps): 11 min on 16 vCPUs (AMD EPYC).", "r²SCAN+U single point with band energies, 2 runs (66 atoms, 54 k-points, spin-polarised): 4.5 min (bands at 11 k-points) and 13 min (bands at 48 k-points) on 16 vCPUs (AMD EPYC).", "Together these used 36 vCPU-hours."]}}